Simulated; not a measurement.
{"material": "amorphous SiO₂/largely crystalline HfO₂ with an oxide layer of 50% Ge and 50% Ti", "family": "dipole layers between amorphous silica and largely crystalline hafnia", "design": {"dopant": "Ge", "codopant": "Ti", "share": 50}, "added_cations_1e14_per_cm2": {"Ge": 3.63, "Ti": 3.63}, "method": "Learned potentials made this structure. NEP89 quenched the two films, and PET-MAD relaxed them, and then, with every mass set to 25 u, melted the middle of the stack at 5000 K, held it at 3200 K for 4.5 ps, cooled it to 1400 K in 9 ps and then to 100 K, and relaxed it. r²SCAN at 500 eV (PAW, Γ point, dipole correction) then relaxed it for up to 12 steps, towards 0.12 eV/Å. Atoms tagged 0 stayed where the potentials put them, and those tagged 2 moved as one body. The undoped stacks' and crystalline oxides' values were calculated beforehand in the DFT code, with the same PAW files. A threshold shift is the vacuum step of a blank, which is the same stack with a layer of HfO₂, less this stack's.", "check_against_measurements": "This method missed its check: for six elements, differences between mean shifts were 0.32 V off, where 0.25 was allowed and predicting no change gives 0.44. That supports a large change's direction, and not its size. The other quantities are unchecked. No measured shift was compared for Ge. Measured with Ti alone, in other stacks: about +0.25 V for 1 nm of its oxide (Maeng et al., Applied Physics Letters 96, 082905, 2010).", "limits": "There is no silicon channel, gate metal or fixed charge, and the layer was put at the interface by hand. The potentials have no explicit long-range electrostatics. PET-MAD's energies favour large dipoles more than r²SCAN's do, so it probably exaggerates differences between layers. The slab's free faces can set its gap. The melt's height is fixed by an assumed volume for each oxide, which the added thickness mostly repeats.", "note": "This is one small glass. Its step scatters from glass to glass by 0.6 to 1.2 V, depending on the layer, so only the mean of many is a prediction. A state's shares are as the DFT code divides it among the atoms, and another division would give other shares.", "zero_of_the_shifts": "The blank only adds HfO₂ to HfO₂, which should shift nothing, yet its vacuum step lies 0.26 ± 0.05 V from that of the stack with no layer, for an unknown cause. So the zero of these shifts is unsure by about that much, and those from the blank were mostly more negative than the measured ones. This layer's mean shift is negative from the blank and positive from the stack with no layer, so the calculation doesn't show which way it moves a threshold.", "threshold_shift_of_all_cells_V": {"mean": -0.12, "standard_error": 0.07, "cells": 124, "mean_from_the_stack_with_no_layer": 0.134}, "r2SCAN": {"vacuum_step_hafnia_less_silica_eV": -1.476, "slab_gap_eV": 2.846, "highest_filled_state_shares": {"O": 0.94, "Si": 0.0, "Hf": 0.06, "Ti": 0.0, "Ge": 0.0}, "lowest_empty_state_shares": {"O": 0.22, "Si": 0.0, "Hf": 0.02, "Ti": 0.74, "Ge": 0.01}, "threshold_shift_V": 0.51, "largest_force_left_eV_per_angstrom": 0.075, "dopants": {"Ge": {"effective_coordination_number": 4.15, "oxygen_bond_angstrom": 1.775, "share_of_its_oxygens_on_Si": 0.21, "share_of_its_oxygens_on_Hf": 0.5}, "Ti": {"effective_coordination_number": 4.63, "oxygen_bond_angstrom": 1.891, "share_of_its_oxygens_on_Si": 0.44, "share_of_its_oxygens_on_Hf": 0.38}}, "Si_O_Si_bridges": 40, "oxygens_on_one_Si": 16, "O_O_bonds": 0}, "HSE06_on_that_structure": {"vacuum_step_hafnia_less_silica_eV": -1.561, "slab_gap_eV": 4.075}, "structure_from_the_learned_potentials": {"cell_angstrom": [10.5, 10.5, 29.0], "elements": "O Si Si Si O O O Si O O O O O O O Si O O Si Si O O Si O O Si O O Si O Si O Si O Si O O O Si O O O O O Si Si O O O Si O O O O Si O O Si O O O O O Si O Si O Si Si Si O O O O Hf O O O Hf Hf O Hf O Hf Hf O O Hf O O O O Hf O O O O Hf Hf O O O Hf O O Hf O O O O Hf O Hf Hf O O Hf Hf Hf O O O O O O O O O Hf O O Hf Hf Hf Hf O O O O Hf O O O O O O Ti O O O O Ti O O Ge O Ge O Ge Ge O O O Ti O Ti O O", "tags": "000101011001010100111011011100010111100000010000100101010111101011000101121212111112222212121112122222221121222112121211212212111121221211222111111111111111111111111111", "positions_angstrom": [[7.743, 0.365, 5.638], [9.655, 6.299, 8.257], [7.18, 1.645, 6.513], [8.607, 7.117, 11.111], [1.966, 5.513, 5.84], [2.396, 3.31, 9.724], [10.245, 7.582, 7.472], [2.886, 9.596, 10.312], [2.756, 0.712, 10.576], [6.762, 8.245, 5.444], [7.498, 1.3, 8.091], [10.395, 10.383, 12.321], [8.402, 5.485, 7.607], [2.791, 4.653, 16.524], [0.429, 5.288, 8.179], [0.538, 8.907, 12.254], [3.124, 0.401, 6.865], [3.268, 7.054, 7.603], [0.857, 7.863, 15.127], [2.567, 4.91, 12.978], [5.713, 3.623, 10.986], [9.973, 4.476, 5.887], [4.942, 5.095, 11.141], [5.08, 10.008, 14.956], [5.882, 6.712, 7.431], [0.028, 5.024, 14.321], [7.126, 7.736, 10.783], [6.883, 10.139, 10.271], [1.796, 0.036, 7.735], [5.55, 1.588, 6.314], [4.544, 6.226, 8.189], [1.796, 8.81, 11.23], [3.195, 3.532, 8.281], [9.272, 6.715, 9.722], [10.06, 1.475, 12.282], [7.35, 6.663, 14.558], [2.837, 3.479, 13.64], [1.057, 1.199, 8.629], [6.973, 10.341, 8.64], [4.412, 6.795, 5.305], [4.245, 4.676, 7.807], [9.366, 8.758, 5.453], [4.045, 2.17, 8.39], [3.376, 5.015, 11.587], [7.913, 9.271, 6.033], [8.308, 4.665, 6.209], [7.144, 5.593, 5.406], [2.264, 9.379, 8.78], [0.496, 2.101, 11.093], [2.872, 6.86, 6.025], [5.365, 10.351, 8.282], [4.867, 6.075, 9.798], [7.734, 9.245, 7.682], [4.456, 9.053, 10.668], [6.051, 6.814, 5.82], [0.107, 2.019, 13.737], [7.751, 3.126, 6.183], [6.063, 8.94, 11.133], [1.203, 8.393, 13.646], [2.899, 0.595, 13.801], [2.111, 7.579, 16.202], [1.903, 3.441, 7.269], [8.412, 5.777, 12.005], [0.908, 4.65, 6.746], [0.916, 5.041, 12.96], [4.474, 0.811, 14.058], [0.64, 10.018, 6.764], [0.274, 8.526, 6.272], [4.538, 0.976, 7.432], [1.686, 1.855, 10.02], [1.712, 7.989, 5.635], [9.719, 8.017, 11.874], [3.538, 8.071, 19.216], [2.074, 6.043, 21.874], [9.484, 2.658, 19.676], [10.047, 2.548, 21.668], [8.466, 1.8, 12.019], [2.075, 9.544, 21.877], [4.587, 2.444, 19.615], [1.519, 4.177, 17.934], [5.236, 6.057, 17.589], [9.625, 5.918, 19.625], [6.101, 8.888, 12.782], [3.54, 9.542, 23.274], [6.205, 0.799, 22.173], [7.32, 2.551, 21.875], [4.792, 6.049, 21.69], [6.205, 7.797, 22.173], [8.721, 0.83, 19.581], [4.835, 0.796, 23.647], [6.051, 7.795, 19.893], [7.651, 4.299, 23.691], [9.23, 3.001, 15.922], [2.668, 2.812, 18.925], [0.54, 4.273, 19.993], [7.317, 9.549, 21.878], [6.625, 1.302, 16.47], [3.54, 2.542, 23.275], [8.797, 2.548, 23.255], [10.089, 7.798, 23.622], [7.649, 0.8, 23.69], [10.046, 6.047, 21.668], [3.539, 6.043, 23.272], [4.792, 9.548, 21.691], [0.681, 7.723, 20.056], [3.753, 6.123, 15.74], [2.392, 7.792, 23.691], [8.688, 7.899, 19.8], [2.392, 4.293, 23.69], [4.836, 7.794, 23.648], [0.96, 0.793, 22.156], [3.389, 0.608, 19.946], [9.925, 9.747, 19.547], [0.96, 4.292, 22.153], [8.728, 9.308, 17.804], [2.392, 0.792, 23.695], [4.609, 6.101, 19.485], [8.797, 6.046, 23.255], [2.117, 0.827, 18.369], [7.5, 4.014, 16.444], [10.091, 4.294, 23.623], [5.361, 4.806, 15.388], [10.088, 0.797, 23.623], [4.836, 4.296, 23.649], [8.429, 4.352, 19.717], [4.793, 2.549, 21.692], [5.903, 0.875, 20.01], [7.556, 9.333, 15.252], [1.765, 7.528, 18.396], [6.115, 9.248, 17.879], [2.075, 2.541, 21.877], [4.764, 9.692, 19.544], [0.96, 7.794, 22.153], [8.796, 9.547, 23.255], [1.908, 2.12, 14.677], [7.319, 6.048, 21.876], [2.745, 5.695, 18.922], [10.095, 3.106, 17.767], [7.65, 7.797, 23.689], [6.205, 4.298, 22.174], [10.045, 9.547, 21.668], [4.092, 0.111, 17.64], [0.702, 0.941, 19.925], [5.354, 7.521, 15.592], [1.081, 9.536, 18.236], [9.01, 4.442, 14.262], [7.288, 5.257, 13.295], [0.022, 6.488, 14.988], [5.449, 1.137, 12.796], [5.093, 3.016, 17.746], [1.756, 1.77, 16.64], [6.641, 2.369, 12.093], [5.393, 4.309, 20.047], [0.547, 3.931, 15.482], [8.968, 9.848, 16.132], [9.236, 1.036, 15.958], [7.416, 8.13, 18.572], [5.78, 5.78, 12.371], [5.546, 10.463, 16.632], [6.396, 8.303, 14.415], [3.086, 6.111, 13.932], [6.796, 3.424, 13.478], [0.34, 6.008, 18.004], [6.655, 5.846, 16.361], [10.419, 9.01, 15.746], [5.726, 2.995, 16.16], [7.771, 6.691, 17.622], [4.447, 2.017, 15.17]]}, "structure_after_r2SCAN": {"cell_angstrom": [10.5, 10.5, 29.0], "elements": "O Si Si Si O O O Si O O O O O O O Si O O Si Si O O Si O O Si O O Si O Si O Si O Si O O O Si O O O O O Si Si O O O Si O O O O Si O O Si O O O O O Si O Si O Si Si Si O O O O Hf O O O Hf Hf O Hf O Hf Hf O O Hf O O O O Hf O O O O Hf Hf O O O Hf O O Hf O O O O Hf O Hf Hf O O Hf Hf Hf O O O O O O O O O Hf O O Hf Hf Hf Hf O O O O Hf O O O O O O Ti O O O O Ti O O Ge O Ge O Ge Ge O O O Ti O Ti O O", "tags": "000101011001010100111011011100010111100000010000100101010111101011000101121212111112222212121112122222221121222112121211212212111121221211222111111111111111111111111111", "positions_angstrom": [[7.743, 0.365, 5.638], [9.655, 6.299, 8.257], [7.18, 1.645, 6.513], [8.442, 7.284, 11.014], [1.966, 5.513, 5.84], [2.424, 3.374, 9.725], [10.245, 7.582, 7.472], [2.766, 9.696, 10.329], [2.63, 0.81, 10.605], [6.762, 8.245, 5.444], [7.498, 1.3, 8.091], [10.052, 10.699, 11.953], [8.402, 5.485, 7.607], [2.374, 5.585, 16.447], [0.429, 5.288, 8.179], [0.249, 9.254, 12.099], [3.124, 0.401, 6.865], [3.268, 7.054, 7.603], [0.542, 8.462, 15.072], [2.354, 5.507, 12.916], [5.525, 4.003, 11.052], [9.973, 4.476, 5.887], [4.752, 5.456, 11.184], [4.851, 10.694, 14.939], [5.882, 6.712, 7.431], [-0.175, 5.57, 14.198], [6.95, 7.879, 10.702], [6.85, 10.264, 10.261], [1.796, 0.036, 7.735], [5.55, 1.588, 6.314], [4.544, 6.226, 8.189], [1.592, 8.99, 11.217], [3.195, 3.532, 8.281], [9.179, 6.76, 9.697], [9.841, 1.814, 12.02], [7.217, 7.212, 14.544], [2.609, 4.118, 13.656], [1.057, 1.199, 8.629], [6.973, 10.341, 8.64], [4.412, 6.795, 5.305], [4.245, 4.676, 7.807], [9.366, 8.758, 5.453], [4.045, 2.17, 8.39], [3.16, 5.472, 11.517], [7.913, 9.271, 6.033], [8.308, 4.665, 6.209], [7.144, 5.593, 5.406], [2.264, 9.379, 8.78], [0.334, 2.377, 10.857], [2.872, 6.86, 6.025], [5.365, 10.351, 8.282], [4.804, 6.281, 9.776], [7.734, 9.245, 7.682], [4.33, 9.191, 10.669], [6.051, 6.814, 5.82], [-0.097, 2.359, 13.435], [7.751, 3.126, 6.183], [5.944, 9.127, 11.076], [0.794, 9.047, 13.609], [2.722, 1.198, 13.617], [1.859, 8.363, 16.082], [1.903, 3.441, 7.269], [8.159, 6.014, 11.979], [0.908, 4.65, 6.746], [0.7, 5.636, 12.835], [4.267, 1.406, 13.953], [0.64, 10.018, 6.764], [0.274, 8.526, 6.272], [4.538, 0.976, 7.432], [1.621, 1.959, 9.977], [1.712, 7.989, 5.635], [9.506, 8.248, 11.764], [3.081, 9.091, 19.029], [1.539, 7.083, 21.727], [9.048, 3.644, 19.521], [9.512, 3.588, 21.52], [8.266, 2.247, 11.821], [1.54, 10.584, 21.73], [4.146, 3.433, 19.436], [1.11, 5.264, 17.902], [4.823, 6.885, 17.486], [9.125, 6.958, 19.456], [5.981, 9.26, 12.696], [3.005, 10.582, 23.127], [5.67, 1.84, 22.025], [6.785, 3.591, 21.728], [4.257, 7.089, 21.543], [5.67, 8.838, 22.026], [8.23, 1.85, 19.351], [4.3, 1.836, 23.5], [5.563, 8.77, 19.777], [7.115, 5.34, 23.544], [8.924, 3.677, 15.861], [2.227, 3.781, 18.706], [0.073, 5.318, 19.863], [6.782, 10.589, 21.73], [6.436, 2.118, 16.391], [3.005, 3.582, 23.127], [8.262, 3.588, 23.108], [9.554, 8.838, 23.475], [7.114, 1.841, 23.543], [9.51, 7.087, 21.52], [3.004, 7.083, 23.125], [4.257, 10.588, 21.544], [0.192, 8.723, 19.906], [3.461, 6.93, 15.633], [1.857, 8.832, 23.543], [8.188, 8.941, 19.742], [1.857, 5.333, 23.543], [4.3, 8.834, 23.5], [0.425, 1.833, 22.008], [2.934, 1.595, 19.796], [9.424, 10.765, 19.404], [0.425, 5.333, 22.005], [8.279, 10.206, 17.657], [1.857, 1.832, 23.548], [4.155, 7.117, 19.353], [8.262, 7.087, 23.108], [1.662, 1.798, 18.242], [7.228, 4.814, 16.353], [9.555, 5.334, 23.476], [5.087, 5.559, 15.31], [9.552, 1.838, 23.476], [4.3, 5.336, 23.501], [7.998, 5.337, 19.503], [4.258, 3.59, 21.544], [5.443, 1.888, 19.879], [7.483, 10.044, 14.87], [1.297, 8.572, 18.254], [5.688, 10.147, 17.754], [1.54, 3.582, 21.729], [4.325, 10.688, 19.398], [0.424, 8.834, 22.005], [8.261, 10.587, 23.108], [1.587, 2.651, 14.452], [6.784, 7.088, 21.728], [2.279, 6.729, 18.844], [9.834, 3.967, 17.64], [7.115, 8.837, 23.542], [5.67, 5.338, 22.026], [9.51, 10.588, 21.52], [3.754, 1.128, 17.549], [0.2, 1.973, 19.797], [5.224, 8.204, 15.505], [0.589, 10.535, 18.136], [8.792, 5.016, 14.203], [7.047, 5.705, 13.352], [-0.136, 7.001, 14.937], [5.298, 1.605, 12.715], [4.764, 3.863, 17.565], [1.473, 2.241, 16.351], [6.501, 2.83, 12.119], [4.91, 5.314, 19.894], [0.303, 4.391, 15.258], [8.716, 10.548, 15.983], [9.068, 1.72, 15.795], [6.962, 9.073, 18.465], [5.535, 6.187, 12.416], [5.191, 11.406, 16.53], [6.355, 8.836, 14.33], [2.857, 6.776, 13.796], [6.611, 3.856, 13.588], [-0.117, 7.033, 17.86], [6.346, 6.584, 16.358], [10.062, 9.469, 15.849], [5.458, 3.764, 15.989], [7.379, 7.553, 17.653], [4.286, 2.653, 15.032]]}, "run_times": ["melt and quench of 2 cells with the learned potential PET-MAD, 64 runs (168 atoms): 2,103 to 5,665 s each on 4 vCPUs (AMD EPYC, Intel Xeon).", "r²SCAN relaxation, 126 runs (168 atoms): 106 to 608 s each on 16 vCPUs (AMD EPYC, Intel Xeon).", "HSE06 single point, 4 runs (168 atoms): 455 to 755 s each on 16 vCPUs (AMD EPYC)."]}